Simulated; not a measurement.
{"formula": "Ra3Bi2O6", "space_group": "I4/mmm", "property": "electric field gradients and quadrupole couplings", "method": {"name": "r²SCAN", "program": "dft", "known_error": "In our tests on 74 crystals, 83 quadrupole couplings of various elements lay typically 10% from the measured ones, and within 25% four times in five, though small ones can be far off."}, "notes": ["The gradients are for atoms at rest. Vzz is the tensor's principal value of largest size. A coupling is the size of eQVzz/h, for the isotope's tabulated quadrupole moment Q (Stone, IAEA, INDC(NDS)-0833, 2021, and for Bi arXiv:2503.19488). A site's number counts its element's sites in the structure's order. The gradients are calculated with harder PAW data than usual, which can change the gradients at elements other than Bi by about a tenth.", "Spin–orbit coupling is left out, which can move the gradients at and beside Bi. In our tests it moved some heavy elements' by next to nothing, and Bi's in Bi₂Se₃ by over half.", "The remaining notes are on the crystal's structure and ground state.", "Nearly all the compounds of Ra from which the hull is built are copies of like elements' compounds, so a missing competing phase is likelier than usual."], "structure": {"cell": {"a": 4.605, "c": 21.055}, "sites": [["Ra", "2a", 0, 0, 0], ["Ra", "4e", 0, 0, 0.1811], ["Bi", "4e", 0, 0, 0.4062], ["O", "4e", 0, 0, 0.307], ["O", "8g", 0, 0.5, 0.093]], "relaxed_in": "r²SCAN", "starting_structure": "a guess, made by putting other elements into another crystal's structure, with its cell estimated from like compounds, by learned potentials and a fit to DFT's volumes"}, "values": {"sites": {"Ra1": {"Vzz_1e21_V_per_m2": -11.0, "asymmetry": 0.0}, "Ra2": {"Vzz_1e21_V_per_m2": -15.9, "asymmetry": 0.0}, "Bi": {"Vzz_1e21_V_per_m2": -53.2, "asymmetry": 0.0, "Vzz_axis": "along c (towards a neighbouring O)", "isotope": "209Bi", "quadrupole_coupling_size_MHz": 543, "highest_NQR_line_MHz": 90.5}, "O1": {"Vzz_1e21_V_per_m2": 7.41, "asymmetry": 0.0, "isotope": "17O", "quadrupole_coupling_size_MHz": 4.59, "highest_NQR_line_MHz": 1.38}, "O2": {"Vzz_1e21_V_per_m2": 4.96, "asymmetry": 0.01, "isotope": "17O", "quadrupole_coupling_size_MHz": 3.07, "highest_NQR_line_MHz": 0.92}}}, "ground_state": {"method": "r²SCAN", "program": "dft", "energy_above_hull_meV_per_atom": 0, "magnetic_order": "none"}, "notes_on_the_results": {"notes": ["By Löwdin's projections, Bi's p orbital along the axis of Vzz holds 0.71 electrons, and the two across it 0.57 each on average. These counts move charge from anions to cations, so they compare only between sites with like neighbours, and to about 0.03 electron. In our tests an imbalance of under 0.2 electron followed the gradient poorly.", "The remaining notes are on the crystal's structure and ground state.", "At its size, the gap in r²SCAN is typically 20 to 40% too narrow, by our tests, and can be under half the real one."]}, "run_times": {"this_property": ["r²SCAN single point with electric field gradients (11 atoms, 243 k-points, 800 eV cutoff): 49 s on 4 vCPUs (Intel Xeon).", "r²SCAN single point (11 atoms, 243 k-points): 26 s on 4 vCPUs (Intel Xeon).", "Together these used 5.0 vCPU-minutes."]}}